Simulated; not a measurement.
{"formula": "La6ZnAl5", "space_group": "Cmmm", "property": "electric field gradients and quadrupole couplings", "method": {"name": "r²SCAN", "program": "dft", "known_error": "In our tests on 74 crystals, 83 quadrupole couplings of various elements lay typically 10% from the measured ones, and within 25% four times in five, though small ones can be far off."}, "notes": ["The gradients are for atoms at rest. Vzz is the tensor's principal value of largest size. A coupling is the size of eQVzz/h, for the isotope's tabulated quadrupole moment Q (Stone, IAEA, INDC(NDS)-0833, 2021). A site's number counts its element's sites in the structure's order."], "caution": "Some of these results are doubtful; see the notes after them.", "values": {"sites": {"La1": {"Vzz_1e21_V_per_m2": -0.86, "asymmetry": 0.14, "isotope": "139La", "quadrupole_coupling_size_MHz": 4.29, "highest_NQR_line_MHz": 0.917}, "La2": {"Vzz_1e21_V_per_m2": 0.89, "asymmetry": 0.25, "isotope": "139La", "quadrupole_coupling_size_MHz": 4.42, "highest_NQR_line_MHz": 0.941}, "Zn": {"Vzz_1e21_V_per_m2": 0.57, "asymmetry": 0.38, "isotope": "67Zn", "quadrupole_coupling_size_MHz": 1.67, "highest_NQR_line_MHz": 0.489}, "Al1": {"Vzz_1e21_V_per_m2": -0.91, "asymmetry": 0.16, "Vzz_axis": "along c", "isotope": "27Al", "quadrupole_coupling_size_MHz": 3.24, "highest_NQR_line_MHz": 0.968}, "Al2": {"Vzz_1e21_V_per_m2": 0.55, "asymmetry": 0.29, "Vzz_axis": "along c", "isotope": "27Al", "quadrupole_coupling_size_MHz": 1.97, "highest_NQR_line_MHz": 0.58}, "Al3": {"Vzz_1e21_V_per_m2": -0.17, "asymmetry": 0.36, "Vzz_axis": "along c", "isotope": "27Al", "quadrupole_coupling_size_MHz": 0.598, "highest_NQR_line_MHz": 0.175}}}, "structure": {"cell": {"a": 5.387, "b": 16.171, "c": 7.615}, "sites": [["La", "4k", 0, 0, 0.2464], ["La", "8n", 0, 0.3346, 0.2479], ["Zn", "2b", 0.5, 0, 0], ["Al", "2c", 0.5, 0, 0.5], ["Al", "4i", 0, 0.1664, 0], ["Al", "4j", 0, 0.167, 0.5]], "relaxed_in": "r²SCAN", "starting_structure": "a calculated one from the Alexandria database"}, "ground_state": {"method": "r²SCAN", "program": "dft", "energy_above_hull_meV_per_atom": 72, "magnetic_order": "none"}, "notes_on_the_results": {"notes": ["By Löwdin's projections, Al1's p orbital along the axis of Vzz holds 0.82 electrons, and the two across it 0.70 each on average; Al2's p orbital along the axis of Vzz holds 0.69 electrons, and the two across it 0.76 each on average; Al3's p orbital along the axis of Vzz holds 0.71 electrons, and the two across it 0.70 each on average. These counts move charge from anions to cations, so they compare only between sites with like neighbours, and to about 0.03 electron. In our tests an imbalance of under 0.2 electron followed the gradient poorly.", "At La1, La2 and Zn, a coarser mesh of k-points may change the gradient by up to a quarter, or by 0.04 × 10²¹ V/m² where it is small."]}, "run_times": {"this_property": ["r²SCAN single point with electric field gradients, 2 runs (12 atoms): 8 s (560 k-points) and 11 s (270 k-points) on 16 vCPUs (AMD EPYC).", "r²SCAN single point (12 atoms, 270 k-points): 9 s on 16 vCPUs (AMD EPYC).", "Together these used 7.5 vCPU-minutes."]}}